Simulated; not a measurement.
{"formula": "Cs3LaBi2O6", "space_group": "P-3m1", "property": "refractive index and optical absorption", "method": {"name": "r²SCAN+rVV10 by independent particles, moved to HSE06's gap, without excitons, local fields, phonons or spin–orbit coupling", "program": "dft", "known_error": "In our tests on 54 crystals with direct gaps over 1.2 eV, it missed the refractive index measured below the gap by 3% on average, while Abbe numbers were about a quarter too high, and absorption near the edge was often only half the measured."}, "notes": ["r²SCAN+rVV10 misplaces the f levels of La, so the transitions from or to them are unreliable.", "The onsets share the error of HSE06's gap. In our tests on 56 compounds of Tl, Pb or Bi, HSE06 without spin–orbit coupling missed the measured gap by 0.5 eV on average, and was usually too wide.", "The remaining notes are on the crystal's structure and ground state.", "Without spin–orbit coupling, a wide gap in r²SCAN+rVV10 of an oxide of Bi is typically within about 10% of the measured edge of absorption.", "With spin–orbit coupling a gap in r²SCAN+rVV10 is usually too narrow, so it needn't be nearer the real one than the gap without."], "caution": "Some of these results are doubtful; see the notes after them.", "structure": {"cell": {"a": 6.459, "c": 7.799}, "sites": [["Cs", "1a", 0, 0, 0], ["Cs", "2d", "1/3", "2/3", 0.3465], ["La", "1b", 0, 0, 0.5], ["Bi", "2d", "1/3", "2/3", 0.8124], ["O", "6i", 0.1737, 0.8263, 0.6834]], "relaxed_in": "r²SCAN+rVV10", "starting_structure": "a calculated one from the Alexandria database"}, "values": {"refractive_index_at_long_wavelengths": 1.95, "electronic_permittivity": 3.82, "refractive_index_at_589_nm": 2.02, "refractive_index_at_589_nm_by_polarisation": {"across c": 2.04, "along c": 1.98}, "birefringence_at_long_wavelengths": 0.049, "birefringence_at_589_nm": 0.061, "abbe_number": 20, "onset_of_direct_absorption_at_1_per_μm_eV": 4.07, "onset_above_band_gap_eV": 0.05, "onset_of_direct_absorption_at_10_per_μm_eV": 4.15, "direct_absorption_at_589_nm_per_μm": 0, "efficiency_of_an_ideal_solar_cell_0.5_μm_thick_by_direct_absorption_percent": 0.0}, "ground_state": {"method": "r²SCAN+rVV10", "program": "dft", "energy_above_hull_meV_per_atom": 0, "magnetic_order": "none"}, "notes_on_the_results": {"notes": ["Every transition is moved up by 0.72 eV, which makes the least direct gap 4.07 eV, as in HSE06. The band gap in HSE06 is 4.02 eV, and without phonons nothing is absorbed between the two.", "The transition across r²SCAN+rVV10's least direct gap, at Γ, is allowed: its Kane energy 2|p|²/m is 2.16 eV, as a mean over polarisations (3.2 across c and 0.00 along c). That is summed over the 2 transitions within about 0.03 eV of the lowest.", "The polarisations' onsets lie close together: their spread, from where one reaches 1 per μm to where all do, is 0.05 eV.", "Up to 11 eV, the mean ε₂, smoothed by 0.1 eV, has 5 peaks, of which the lowest in energy and the most prominent are 2.7 at 4.3 eV, 2.8 at 5.1 eV, 4.8 at 6.3 eV and 3.4 at 8.4 eV.", "Spin–orbit coupling, which is left out, narrows the least direct gap by 0.21 eV, and may move the onsets by as much."]}, "run_times": {"this_property": ["HSE06 single point with band energies (12 atoms, 18 k-points, bands at 5 k-points): 16 s on 16 vCPUs (AMD EPYC).", "r²SCAN+rVV10 single point with independent-particle optics (12 atoms, 72 k-points, 117 bands, k·p interpolation between the k-points): 54 s on 4 vCPUs (Intel Xeon).", "r²SCAN+rVV10 single point with independent-particle optics (12 atoms, 72 k-points, 1 k-point for the optics, 36 empty bands): 28 s on 4 vCPUs (Intel Xeon).", "Together these used 9.7 vCPU-minutes."]}}